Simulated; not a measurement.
{"formula": "RaBAsO5", "space_group": "P3_121", "property": "electric field gradients and quadrupole couplings", "method": {"name": "r²SCAN", "program": "dft", "known_error": "In our tests on 74 crystals, 83 quadrupole couplings of various elements lay typically 10% from the measured ones, and within 25% four times in five, though small ones can be far off."}, "notes": ["The gradients are for atoms at rest. Vzz is the tensor's principal value of largest size. A coupling is the size of eQVzz/h, for the isotope's tabulated quadrupole moment Q (Stone, IAEA, INDC(NDS)-0833, 2021). A site's number counts its element's sites in the structure's order.", "We haven't compared a gradient at Ra with measurement, so the known error doesn't cover it.", "The values leave out spin–orbit coupling.", "The remaining notes are on the crystal's structure and ground state.", "Nearly all the compounds of Ra from which the hull is built are copies of like elements' compounds, so a missing competing phase is likelier than usual.", "The gap in r²SCAN is typically 20 to 30% too narrow, by our tests."], "caution": "Some of these results are doubtful; see the notes after them.", "values": {"sites": {"Ra": {"Vzz_1e21_V_per_m2": -24.0, "asymmetry": 0.27}, "B": {"Vzz_1e21_V_per_m2": -0.75, "asymmetry": 0.74, "isotope": "11B", "quadrupole_coupling_size_MHz": 0.738, "highest_NQR_line_MHz": 0.401}, "As": {"Vzz_1e21_V_per_m2": 12.5, "asymmetry": 0.99, "isotope": "75As", "quadrupole_coupling_size_MHz": 93.9, "highest_NQR_line_MHz": 54.1}, "O1": {"Vzz_1e21_V_per_m2": 11.0, "asymmetry": 0.35, "isotope": "17O", "quadrupole_coupling_size_MHz": 6.82, "highest_NQR_line_MHz": 2.0}, "O2": {"Vzz_1e21_V_per_m2": 12.1, "asymmetry": 0.63, "isotope": "17O", "quadrupole_coupling_size_MHz": 7.5, "highest_NQR_line_MHz": 2.11}, "O3": {"Vzz_1e21_V_per_m2": 13.5, "asymmetry": 0.17, "isotope": "17O", "quadrupole_coupling_size_MHz": 8.34, "highest_NQR_line_MHz": 2.49}}}, "structure": {"cell": {"a": 7.452, "c": 7.215}, "sites": [["Ra", "3a", 0.392, 0, "1/3"], ["B", "3a", 0.9065, 0, "1/3"], ["As", "3b", 0.3877, 0, "5/6"], ["O", "3b", 0.9724, 0, "5/6"], ["O", "6c", 0.1389, 0.3151, 0.0226], ["O", "6c", 0.1546, 0.5772, 0.3074]], "relaxed_in": "r²SCAN", "starting_structure": "a guess, made by putting other elements into another crystal's structure, with its cell estimated from like compounds, by learned potentials and a fit to DFT's volumes"}, "ground_state": {"method": "r²SCAN", "program": "dft", "energy_above_hull_meV_per_atom": 0, "magnetic_order": "none"}, "notes_on_the_results": {"notes": ["By Löwdin's projections, As's p orbital along the axis of Vzz holds 0.66 electrons, and the two across it 0.67 each on average. These counts move charge from anions to cations, so they compare only between sites with like neighbours, and to about 0.03 electron. In our tests an imbalance of under 0.2 electron followed the gradient poorly.", "Where the asymmetry is near 1, Vzz's sign and axis say little."]}, "run_times": {"this_property": ["r²SCAN single point with electric field gradients (24 atoms, 5×5×5 k-mesh): 55 s on 4 vCPUs (Intel Xeon).", "r²SCAN single point (24 atoms, 5×5×5 k-mesh): 99 s on 4 vCPUs (Intel Xeon).", "Together these used 10 vCPU-minutes."]}}